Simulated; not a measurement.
{"formula": "PdIrF6", "space_group": "R-3", "property": "electric field gradients and quadrupole couplings", "method": {"name": "r²SCAN", "program": "our DFT code", "known_error": "In our tests on 74 crystals, none a known magnet or with a U, 83 quadrupole couplings lay typically 10% from the measured ones, but small ones can be far off, and in four salts with nearly degenerate d orbitals Fe's Mössbauer splittings were mostly 1.6 to 3 times too large."}, "notes": ["The gradients are for atoms at rest. Vzz is the tensor's principal value of largest size. A coupling is the size of eQVzz/h, for the isotope's tabulated quadrupole moment Q (Stone, IAEA, INDC(NDS)-0833, 2021). The gradients are calculated with harder PAW data than usual, which can change the gradients at elements other than Ir by about a tenth.", "Spin–orbit coupling is left out, which can move the gradients at and beside Ir. In our tests it moved some heavy elements' by next to nothing, and Bi's in Bi₂Se₃ by over half.", "The gradient at Ir is less sure than the known error says. In our repeats of gradients over 0.3 × 10²¹ V/m² that passed our other checks, our DFT code's and VASP's sizes differed by over a quarter at 17 of 48 sites of Ni and 12 of 44 of Ir, against 4% of all others.", "The remaining notes are on the crystal's structure and ground state.", "The ground state's two gaps alone don't show whether spin–orbit coupling has inverted the bands.", "The magnetic orders were compared without spin–orbit coupling, which is strong on Ir, and can change which is lowest.", "r²SCAN can choose the wrong magnetic order, or give one to a crystal that really has none."], "caution": "The crystal's structure or ground state is in some doubt; see the notes after the results.", "structure": {"cell": {"a": 5.049, "c": 14.316}, "sites": [["Pd", "3a", 0, 0, 0], ["Ir", "3b", 0, 0, 0.5], ["F", "18f", -0.0168, 0.3441, 0.9128]], "relaxed_in": "r²SCAN", "starting_structure": "a calculated one from the Open Quantum Materials Database"}, "values": {"sites": {"Pd": {"Vzz_1e21_V_per_m2": null}, "F": {"Vzz_1e21_V_per_m2": 18.2, "asymmetry": 0.31}}}, "ground_state": {"method": "r²SCAN", "program": "our DFT code", "energy_above_hull_meV_per_atom": 0, "magnetic_order": "antiferromagnetic"}, "notes_on_the_results": {"notes": ["In 10²¹ V/m², Vzz comes out as −2.48 (asymmetry 0.47) at Pd. That isn't given as a value, since it's what is left of large parts that cancel, on which our codes have disagreed.", "By Löwdin's projections, Ir's d orbitals hold 6.69 electrons, and dxy + dx²−y² − (dxz + dyz)/2 − dz² is −0.54, with z along the axis of Vzz. These counts move charge from anions to cations, so they compare only between sites with like neighbours, and to about 0.03 electron. A positive imbalance makes Vzz more positive, but uneven p orbitals, which aren't counted, often outweigh it.", "The gradients are those of the magnetic state, whose order, uneven filling of the orbitals or slight distortion can give a site a gradient or an asymmetry that the structure's symmetry forbids. Where it makes a site's atoms differ, the largest is given. Vzz runs from +16.8 to +18.2 at F. An NQR line leaves out the hyperfine field of that order, which would split it.", "The remaining notes are on the crystal's structure and ground state.", "In its magnetic order, a distortion strains the crystal by up to 0.7% and shifts atoms by up to 0.02 Å, which is averaged out in the structure that is given.", "Without a U, the gap in r²SCAN of a compound with moments on an open d shell can be several times too narrow."]}, "run_times": {"this_property": ["Our DFT code, r²SCAN single point with electric field gradients (16 atoms, 192 k-points, spin-polarised, 800 eV cutoff): 69 s on 16 vCPUs (AMD EPYC).", "Our DFT code, r²SCAN single point (16 atoms, 192 k-points, spin-polarised): 63 s on 16 vCPUs (AMD EPYC).", "Together these used 35 vCPU-minutes."]}}